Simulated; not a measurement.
{"formula": "CrAl2", "space_group": "Pnma", "property": "orbital make-up of the electronic states", "method": {"name": "r²SCAN, with Löwdin's projections of the states", "program": "our DFT code", "known_error": "In our tests on 61 crystals, our DFT code and VASP agreed within 0.05 eV on a centre and 1 point on a share nine times in ten, but another choice of orbitals often changes a share by 10 to 60% of itself, and typically moves a centre by 0.1 eV, or by 0.3 for an early metal's d and 0.7 for a metal's p."}, "notes": ["Our DFT code projects the states on free atoms' orbitals, made orthogonal by Löwdin's method, and our own script averages over energy, so counts and shares are approximate.", "A shell's centre is the mean energy of the middle 80% of its filled states, over all its element's atoms, and its marks are the means around their 10% and 90% points. Its count includes its share of the bonds, so a formally empty shell has one too.", "Energies are from the Fermi level, and states are counted down to −17 eV. A shell may have gaps between its marks, so its centre is a mean and needn't be a level. Weight in a distant band can pull a mark far out, and the centre too.", "Densities of states are of both spins, and are converged to about 5%, except beside narrow peaks and in dips. Those at the Fermi level are averaged over about 0.1 eV, so beside a steep edge they take in its tail.", "The rest of the states lies in shells that aren't named, such as most elements' outer s, or in no orbital, as between the atoms. Most metals' empty p shells aren't projected on, so their neighbours' counts and shares take in part of that weight.", "The remaining notes are on the crystal's structure and ground state.", "r²SCAN puts the magnetic metals Cr, Fe and Co too low in energy beside many of their compounds, so one that has been made can seem unstable, most of all where that element is among its competing phases.", "r²SCAN can give a metal moments that are too large, or that the real one lacks, and can choose the wrong order.", "r²SCAN's large moments on Cr made several metals' volumes over 5% too large in our tests."], "structure": {"cell": {"a": 5.493, "b": 3.855, "c": 8.367}, "sites": [["Cr", "4c", 0.1218, 0.25, 0.0942], ["Al", "4c", 0.1276, 0.25, 0.7577], ["Al", "4c", 0.1281, 0.25, 0.4228]], "relaxed_in": "r²SCAN", "starting_structure": "a calculated one from the Alexandria database"}, "values": {"filled_shells": {"Cr 3d": {"electrons_per_atom": 5.2, "centre_eV": -1.97, "lower_mark_eV": -4.1, "upper_mark_eV": -0.6}, "Al 3p": {"electrons_per_atom": 2.2, "centre_eV": -3.94, "lower_mark_eV": -8.1, "upper_mark_eV": -0.9}}, "states_at_the_fermi_level_per_eV_per_atom": 0.43, "mean_states_per_eV_per_atom_in_ranges_from_the_fermi_level": {"−1.5 to 0 eV": 0.67, "−0.3 to 0 eV": 0.46, "0 to 0.3 eV": 0.42, "0 to 1.5 eV": 0.42}, "shares_at_the_fermi_level_percent": {"Cr 3d": 53, "Al 3p": 34, "the rest": 13}, "states_at_the_fermi_level_per_eV_per_atom_of_its_element": {"Cr 3d": 0.69, "Al 3p": 0.22}}, "ground_state": {"method": "r²SCAN", "program": "our DFT code", "energy_above_hull_meV_per_atom": 64, "magnetic_order": "antiferromagnetic"}, "notes_on_the_results": {"notes": ["Within 1.5 eV of the Fermi level the density of states, per eV and atom and averaged over about 0.1 eV, is highest (1.11) at −1.40 eV. Within 1.5 eV of the Fermi level it is lowest (0.33) at +0.80 eV."]}, "run_times": {"this_property": ["Our DFT code, r²SCAN single point with density of states (12 atoms, 315 k-points, 1,632-point k-mesh for the density of states, spin-polarised): 76 s on 16 vCPUs (AMD EPYC)."]}}